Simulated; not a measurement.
{"formula": "GeB2O5", "space_group": "P1", "property": "Bader charges", "method": {"name": "r²SCAN+rVV10, with Bader's analysis of the density", "program": "our DFT code", "known_error": "In our tests on over 100 crystals, our DFT code's and VASP's mean charges of an element differed by 0.01 e in the median, and by about 0.3 e at most, in perchlorates, where our DFT code's match a calculation with all the electrons."}, "notes": ["Sites are numbered by element in the order of the structure's list, and are given only where an element's atoms differ by 0.05 e or more.", "A Bader charge is not an oxidation state: in a salt it's usually smaller, and in an alloy it also counts how the atoms share the space.", "Our own script averages the atoms' charges, and gives any maximum of the density on a bond between two like atoms of a non-metal or metalloid to those atoms.", "The remaining notes are on the crystal's structure and ground state.", "The gap in r²SCAN+rVV10 is typically 20 to 30% too narrow, by our tests."], "caution": "The crystal's structure or ground state is in some doubt; see the notes after the results.", "structure": {"cell": {"a": 4.942, "b": 5.247, "c": 4.454, "alpha": 87.16, "beta": 71.11, "gamma": 67.9}, "sites": [["Ge", "1a", 0, 0, 0], ["B", "1a", 0.6143, 0.8523, 0.811], ["B", "1a", 0.9038, 0.5314, 0.1252], ["O", "1a", 0.3656, 0.9027, 0.7079], ["O", "1a", 0.7433, 0.5968, 0.913], ["O", "1a", 0.7078, 0.063, 0.834], ["O", "1a", 0.9724, 0.2734, 0.2312], ["O", "1a", 0.9944, 0.717, 0.233]], "relaxed_in": "r²SCAN+rVV10", "starting_structure": "a calculated one from the Alexandria database"}, "values": {"mean_charges_e": {"Ge": 2.53, "B": 2.43, "O": -1.48}, "charges_of_unlike_sites_e": {"O1": -1.45, "O2": -1.64, "O3": -1.43, "O4": -1.43, "O5": -1.45}, "mean_basin_volumes_Å3": {"Ge": 7.8, "B": 1.5, "O": 17.0}}, "ground_state": {"method": "r²SCAN+rVV10", "program": "our DFT code", "energy_above_hull_meV_per_atom": 125, "magnetic_order": "none"}, "notes_on_the_results": {"notes": ["The basins leave out 5% of the cell, where the density is under 0.001 electrons per bohr³.", "The remaining notes are on the crystal's structure and ground state.", "The crystal's relaxation moved far from the starting structure."]}, "run_times": {"this_property": ["Our DFT code, r²SCAN+rVV10 single point with Bader charges (8 atoms, 392 k-points): 11 s on 16 vCPUs (AMD EPYC)."]}}